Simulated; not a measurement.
{"formula": "Li2HfTeO6", "space_group": "R3", "property": "effective masses", "method": {"name": "r²SCAN without spin–orbit coupling or phonons, as the bare bands' conductivity masses, averaged over each edge's carriers at 300 K", "program": "The DFT code and BoltzTraP2 26.3.1", "known_error": "We have no test on bands as narrow as its holes', whose masses depend strongly on the functional, and whose real carriers often hop as small polarons, while in our tests the electrons' masses of 12 semiconductors were 8% off HSE06's."}, "notes": ["A carrier's mass is the harmonic mean over directions.", "The distance to the next band is the least at one k-point, among the states within 0.1 eV of the edge.", "Coordinates of k are in the reciprocal axes of the conventional cell.", "The remaining notes are on the crystal's structure and ground state.", "The gap in r²SCAN is typically 20 to 30% too narrow, by our tests."], "values": {"electron_mass_mₑ": 0.8, "electron_masses_by_direction_mₑ": {"in the ab plane": 0.85, "along c": 0.71}, "electron_density_of_states_mass_mₑ": 1.7, "effective_density_of_conduction_states_at_300_K_per_cm3": 5.5e+19, "conduction_bottom_at": "zone-boundary point k = (0, 0.5, 1)", "distance_to_the_next_conduction_band_eV": 2.64, "hole_mass_mₑ": 3.5, "hole_masses_by_direction_mₑ": {"in the ab plane": 3.8, "along c": 3.0}, "hole_density_of_states_mass_mₑ": 12, "effective_density_of_valence_states_at_300_K_per_cm3": 1e+21, "valence_top_at": "near k = (0.25, 0.09, 0.31)", "distance_to_the_next_valence_band_eV": 0.0}, "structure": {"cell": {"a": 5.154, "c": 13.817}, "sites": [["Li", "3a", 0, 0, 0], ["Li", "3a", 0, 0, 0.4906], ["Hf", "3a", 0, 0, 0.2147], ["Te", "3a", 0, 0, 0.7109], ["O", "9b", 0.0045, 0.3751, 0.4521], ["O", "9b", 0.0482, 0.689, 0.292]], "relaxed_in": "r²SCAN", "starting_structure": "a calculated one, made by putting other elements into a structure from the Materials Project or the Crystallography Open Database and relaxing it with the learned potential PET-OMat"}, "ground_state": {"method": "r²SCAN", "program": "dft", "energy_above_hull_meV_per_atom": 0, "magnetic_order": "none"}, "run_times": {"this_property": ["r²SCAN single point with band energies, 2 runs (10 atoms, 98 k-points): 8 s (bands at 78 k-points) and 10 s (bands at 1 k-point) on 4 vCPUs.", "r²SCAN single point with band energies, 4 runs (10 atoms, 98 k-points): from 8 s (bands at 320 k-points) to 18 s (bands at 264 k-points) on 16 vCPUs, summing to 50 s.", "BoltzTraP2, band interpolation and Boltzmann transport (10 atoms, 6 bands, 608 irreducible k-points): 10 s on 4 vCPUs (Intel Xeon).", "Together these used 15 vCPU-minutes."]}}